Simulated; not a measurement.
{"formula": "Y2Ni5Ga4", "space_group": "Fmmm", "property": "relaxed structure and formation energy", "method": {"name": "r²SCAN", "program": "dft", "known_error": "On magnetic metals in our tests, it missed measured formation enthalpies by 0.08 eV per atom and volumes by 2% on average. Its competing phases and elements may have used any of our builds. Put on one zero, their energies agreed within 0.13 meV per atom in nine of ten, but about one magnetic run in fifty ended in another state."}, "notes": ["A learned potential took the relaxation's first steps, and DFT finished it. No distortion of lower symmetry was looked for, except any that an order of spins or orbitals brings, so the crystal may be unstable against one.", "The hull is built from a list of measured and predicted phases of these elements, in the same method. Most of those were relaxed by a learned potential and then loosely by DFT, which in a few left the potential's cell as it was.", "In our tests the cohesive energies of 22 transition metals missed by 0.4 eV per atom on average, and a compound carries its elements' errors in proportion.", "The states at the Fermi level are averaged over about 0.1 eV.", "A label such as Ni1 counts that element's sites, in the structure's order.", "The formation energy is relative to hcp Y (ferromagnetic in r²SCAN, unlike the real metal; the moments lower that metal by about 40 meV per Y atom), ferromagnetic fcc Ni and α-Ga.", "Our list of phases has no other structure of this formula, so none was compared."], "caution": "Some of these results are doubtful; see the notes after them.", "values": {"formation_energy_eV_per_atom": -0.519, "energy_above_hull_meV_per_atom": 74, "cohesive_energy_eV_per_atom": 4.42, "band_gap_eV": 0.0, "states_at_fermi_level_per_eV_per_atom": 0.59, "unenhanced_sommerfeld_coefficient_mJ_per_K2_per_mol_of_atoms": 1.38, "density_g_per_cm3": 7.22, "volume_Å3_per_atom": 15.69, "magnetic_order": "ferromagnetic", "kind_of_order_is_decided_in_this_method": false, "net_moment_μB_per_formula_unit": 0.22, "dimensions_of_bonding": 3, "is_polar": false, "nearest_neighbours_Å": {"Ni–Ga": 2.34, "Y–Ga": 3.01}, "neighbours": {"Y": "6 Ga (4 at 3.01 and 2 at 3.10 Å), 10 Ni (4 at 3.14 and 6 at 3.24 Å) and 1 Y at 3.78 Å [2 more Ga at 3.75 Å]", "Ni1": "4 Ga at 2.35 Å, 4 Ni at 2.63 Å and 4 Y at 3.24 Å [icosahedron]", "Ni2": "4 Ga at 2.42 Å, 4 Ni (2 at 2.63 and 2 at 2.64 Å) and 4 Y at 3.24 Å", "Ni3": "4 Ga at 2.34 Å, 2 Ni at 2.64 Å and 4 Y at 3.14 Å", "Ga": "5 Ni (2 at 2.34, 1 at 2.35 and 2 at 2.42 Å), 3 Ga (1 at 2.89 and 2 at 3.11 Å) and 3 Y (2 at 3.01 and 1 at 3.10 Å)"}, "lowest_mixture_of_other_formulas": [{"formula": "YNi3Ga2", "space_group": "P-62m", "share_of_atoms": 0.818, "formation_energy_eV_per_atom": -0.566, "structure_is_by_analogy": true}, {"formula": "YNiGa2", "space_group": "Cmmm", "share_of_atoms": 0.182, "formation_energy_eV_per_atom": -0.708, "structure_is_by_analogy": true}], "energy_above_that_mixture_meV_per_atom": 74}, "structure": {"cell": {"a": 5.277, "b": 9.087, "c": 14.402}, "sites": [["Y", "8i", 0, 0, 0.3689], ["Ni", "4a", 0, 0, 0], ["Ni", "8e", 0.25, 0.25, 0], ["Ni", "8f", 0.25, 0.25, 0.25], ["Ga", "16m", 0, 0.1591, 0.1288]], "relaxed_in": "r²SCAN", "before_relaxation": {"source": "a calculated one from the Alexandria database", "space_group": "Fmmm", "cell": {"a": 5.311, "b": 9.068, "c": 14.746}, "sites": [["Y", "8i", 0, 0, 0.3688], ["Ni", "4a", 0, 0, 0], ["Ni", "8e", 0.25, 0.25, 0], ["Ni", "8f", 0.25, 0.25, 0.25], ["Ga", "16m", 0, 0.1592, 0.1288]]}}, "notes_on_the_results": {"notes": ["The YNi₃Ga₂ in the mixture lies 14 meV per atom below a measured form, which is in space group P6/mmm (COD 1523637).", "The YNiGa₂ in the mixture lies 14 meV per atom below a measured form, which is in space group Cmcm (COD 1523101).", "The magnetic order is undecided, since the lowest states are too close to rank with confidence. DFT often gives a metal weak moments that the real one lacks, so this one's may not be real."]}, "run_times": {"relaxation_and_ground_state": ["The learned potential PET-OMat, first guess at the structure, which DFT may not use (11 atoms): 13 s on 4 vCPUs (AMD EPYC).", "r²SCAN single point, 6 runs (11 atoms): from 18 s (192 k-points, light settings) to 56 s (192 k-points, spin-polarised, light settings) on 4 vCPUs (Intel Xeon), summing to 3.6 min.", "r²SCAN single point, 9 runs: from 9 s (11 atoms, 192 k-points, spin-polarised, light settings) to 2.5 min (22 atoms, 300 k-points, spin-polarised) on 16 vCPUs, summing to 5.5 min.", "r²SCAN relaxation (11 atoms, 245 k-points, spin-polarised, 6 steps): 36 s on 16 vCPUs (Intel Xeon).", "r²SCAN single point with band energies (11 atoms, 600 k-points, bands at 229 k-points, spin-polarised): 67 s on 16 vCPUs (Intel Xeon).", "Together these used 2.2 vCPU-hours."]}}